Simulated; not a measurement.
{"formula": "CsRuH2Cl8", "space_group": "C2/m", "property": "refractive index and optical absorption", "method": {"name": "r²SCAN+rVV10 by independent particles, moved to HSE06's gap, without excitons, local fields, phonons or spin–orbit coupling", "program": "dft", "known_error": "We have no test on magnets, and in our tests on 54 other crystals with direct gaps over 1.2 eV, it missed the refractive index measured below the gap by 3% on average."}, "notes": ["In a magnet one shift for all transitions is crude, and those within an ion's own shell, which colour many such crystals, are missing.", "The onsets share the error of HSE06's gap. In our one test on a magnet of a 4d or 5d metal HSE06's gap was about 2 eV wider than the measured one, and in 44 magnetic insulators of 3d metals it missed by 0.7 eV on average.", "The remaining notes are on the crystal's structure and ground state.", "Without a U, the gap in r²SCAN+rVV10 of a compound with moments on an open d shell can be several times too narrow.", "r²SCAN+rVV10 can choose the wrong magnetic order, or give one to a crystal that really has none."], "caution": "Some of these results are doubtful; see the notes after them.", "structure": {"cell": {"a": 10.468, "b": 6.725, "c": 9.126, "beta": 105.61}, "sites": [["Cs", "2a", 0, 0, 0], ["Ru", "2c", 0, 0, 0.5], ["H", "4i", 0.2882, 0, 0.7662], ["Cl", "4i", 0.2252, 0, 0.5224], ["Cl", "4i", 0.3274, 0, 0.9159], ["Cl", "8j", 0.0307, 0.2448, 0.6827]], "relaxed_in": "r²SCAN+rVV10", "starting_structure": "a calculated one from the Alexandria database"}, "values": {"refractive_index_at_long_wavelengths": 2.11, "electronic_permittivity": 4.45, "refractive_index_at_589_nm": 2.36, "refractive_index_at_589_nm_by_polarisation": {"at 28° from a": 1.73, "at 25° from c": 2.56, "at 30° from b": 2.81}, "birefringence_at_long_wavelengths": 0.072, "birefringence_at_589_nm": 1.083, "abbe_number": null, "onset_of_direct_absorption_at_1_per_μm_eV": 1.77, "onset_above_band_gap_eV": 0.05, "onset_of_direct_absorption_at_10_per_μm_eV": 1.83, "direct_absorption_at_589_nm_per_μm": 12, "efficiency_of_an_ideal_solar_cell_0.5_μm_thick_by_direct_absorption_percent": 27.3}, "ground_state": {"method": "r²SCAN+rVV10", "program": "dft", "energy_above_hull_meV_per_atom": 17, "magnetic_order": "antiferromagnetic"}, "notes_on_the_results": {"notes": ["Every transition is moved up by 0.80 eV, which makes the least direct gap 1.73 eV, as in HSE06. That is also its band gap, to within 0.02 eV.", "The transition across r²SCAN+rVV10's least direct gap is weak: its Kane energy 2|p|²/m is 0.02 eV, as a mean over polarisations. The first transition at that point whose mean Kane energy is 1 eV or more lies 2.76 eV higher.", "Some polarisation reaches 1 per μm at 1.73 eV, and at 2.09 eV all of them do, a spread of 0.36 eV. The first polarisation lies at 44° from a and the last nearly perpendicular to the ab plane, 71° apart.", "Up to 9 eV, the mean ε₂, smoothed by 0.1 eV, has 5 peaks, of which the lowest in energy and the most prominent are 4.9 at 2.6 eV, 2.9 at 4.5 eV, 3.5 at 6.2 eV and 3.1 at 6.7 eV.", "Light of 589 nm lies above the direct gap, so the index there is the real part of a complex one, which we haven't tested and which can change fast with the wavelength. The mean index rises by 0.0111 from 656 to 486 nm, for an Abbe number of 122.6, which doesn't count, since the crystal absorbs at or near those wavelengths.", "Sunlight (AM1.5G) offers 21.9 mA/cm² above the band gap of 1.72 eV, of which a film 500 nm thick on a mirror, with no reflection at its front, absorbs 20.9. With only the radiative loss of a perfect absorber with that gap, a film's efficiency would be 27.3%.", "The remaining notes are on the crystal's structure and ground state.", "A non-collinear magnetic order, of which none was calculated, is likely to be lower.", "The ground state leaves out spin–orbit coupling, which is strong on Ru, and can change or remove the moments, and with them the order and any gap."]}, "run_times": {"this_property": ["HSE06 single point with band energies (24 atoms, 18 k-points, bands at 8 k-points, spin-polarised): 94 s on 32 vCPUs (Intel Xeon).", "r²SCAN+rVV10 single point with independent-particle optics (24 atoms, 72 k-points, 205 bands, k·p interpolation between the k-points, spin-polarised): 3.6 min on 16 vCPUs (Intel Xeon).", "r²SCAN+rVV10 single point with independent-particle optics (24 atoms, 72 k-points, 1 k-point for the optics, 46 empty bands, spin-polarised): 45 s on 16 vCPUs (AMD EPYC).", "Together these used 2.0 vCPU-hours."]}}